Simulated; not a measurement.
{"formula": "CaSe2O6", "space_group": "P2_1/c", "property": "spin–orbit splittings at the band edges", "method": {"name": "r²SCAN with spin–orbit coupling", "program": "dft", "known_error": "In our tests on 11 semiconductors with no atom heavier than tellurium, r²SCAN's split-off energies were typically 5% under the measured ones (in Carrier and Wei, arXiv:cond-mat/0403409), while its gaps are usually too narrow, and its spin splittings have had only one test against measurement (Sakano et al., arXiv:1205.3005)."}, "notes": ["The bands, and so the gap, were made self-consistent with spin–orbit coupling, with no atom moved.", "The crystal has an inversion, which with time reversal keeps every level twofold, so no band's spins are split.", "Coordinates of k are in the reciprocal axes of the conventional cell.", "The remaining notes are on the crystal's structure and ground state.", "The gap in r²SCAN is typically 20 to 30% too narrow, by our tests."], "caution": "The crystal's structure or ground state is in some doubt; see the notes after the results.", "structure": {"cell": {"a": 6.96, "b": 12.672, "c": 8.424, "beta": 125.75}, "sites": [["Ca", "4e", 0.1111, 0.0878, 0.2166], ["Se", "4e", 0.2293, 0.1403, 0.859], ["Se", "4e", 0.3937, 0.6685, 0.7612], ["O", "4e", 0.0358, 0.2296, 0.7126], ["O", "4e", 0.1513, 0.0227, 0.7669], ["O", "4e", 0.1879, 0.5766, 0.6288], ["O", "4e", 0.3036, 0.1511, 0.0812], ["O", "4e", 0.498, 0.1728, 0.9025], ["O", "4e", 0.3965, 0.1051, 0.5437]], "relaxed_in": "r²SCAN", "starting_structure": "a calculated one from the Materials Project"}, "values": {"r²SCAN_gap_without_the_coupling_eV": 3.97, "r²SCAN_gap_with_the_coupling_eV": 3.97, "valence_top_at": "Γ", "conduction_bottom_at": "zone-boundary point k = (0.5, 0, 0)", "valence_spin_splitting_meV": 0, "valence_spin_splitting_coefficient_α_eV_Å": 0, "conduction_spin_splitting_meV": 0, "conduction_spin_splitting_coefficient_α_eV_Å": 0}, "ground_state": {"method": "r²SCAN", "program": "dft", "energy_above_hull_meV_per_atom": 51, "magnetic_order": "none"}, "notes_on_the_results": {"notes": ["Without the coupling, neither edge is a threefold level that lies clear of the other bands, so no split-off energy is given.", "The remaining notes are on the crystal's structure and ground state.", "The crystal's relaxation moved far from the starting structure."]}, "run_times": {"this_property": ["r²SCAN+SOC single point with band energies (36 atoms, 18 k-points, with a search for the band edges over many further k-points): 30 s on 16 vCPUs (AMD EPYC)."]}}